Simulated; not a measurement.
{"formula": "Yb6IrO12", "space_group": "R-3", "property": "band gap", "method": {"name": "HSE06, without phonons or spin–orbit coupling", "program": "dft", "known_error": "In our one test on a magnet of a 4d or 5d metal HSE06's gap was about 2 eV wider than the measured one, and in 44 magnetic insulators of 3d metals it missed by 0.7 eV on average."}, "notes": ["The least direct gap is taken within one spin.", "HSE06 with spin–orbit coupling isn't set up here for magnets.", "Spin–orbit coupling, which is left out, splits a partly filled f shell, and may change this gap markedly.", "Coordinates of k are in the reciprocal axes of the conventional cell.", "The remaining notes are on the crystal's structure and ground state.", "r²SCAN binds trivalent Yb too weakly, by about 0.6 eV for each Yb atom beyond its usual error, and divalent YbCl₂ by 0.4, in our tests against measurement. It also puts Yb's filled 4f levels too high, which narrows the gap of a compound of divalent Yb or closes it.", "The ground state's two gaps alone don't show whether spin–orbit coupling has inverted the bands.", "The magnetic orders were compared without spin–orbit coupling, which is strong on Ir, and can change which is lowest.", "r²SCAN can choose the wrong magnetic order, or give one to a crystal that really has none."], "caution": "Some of these results are doubtful; see the notes after them.", "structure": {"cell": {"a": 9.592, "c": 9.156}, "sites": [["Yb", "18f", 0.0433, 0.2553, 0.6464], ["Ir", "3a", 0, 0, 0], ["O", "18f", 0.0322, 0.2231, 0.4], ["O", "18f", 0.0417, 0.1898, 0.8887]], "relaxed_in": "r²SCAN", "starting_structure": "a guess, made by putting other elements into another crystal's structure, and relaxing or resizing it with learned potentials"}, "values": {"band_gap_eV": 1.72, "gap_type": "indirect", "valence_top_at": "Γ", "conduction_bottom_at": "zone-boundary point k = (0.5, 0.5, 0)", "least_direct_gap_eV": 1.84, "least_direct_gap_at": "zone-boundary point k = (0.5, 0.5, 0)", "band_gap_with_spin_orbit_eV": null}, "ground_state": {"method": "r²SCAN", "program": "dft", "energy_above_hull_meV_per_atom": 0, "band_gap_eV": 0.46, "band_gap_with_spin_orbit_eV": 0.25, "magnetic_order": "ferromagnetic"}, "notes_on_the_results": {"notes": ["Both edges belong to the minority spin.", "HSE06 can hold up moments and open a false gap in a compound of a 4d or 5d metal that is really a metal, as many ruthenates and molybdates are."]}, "run_times": {"this_property": ["HSE06 single point with band energies (19 atoms, 54 k-points, bands at 3 k-points, spin-polarised): 8.6 min on 16 vCPUs (Intel Xeon)."]}}